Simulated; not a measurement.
{"fragment": "Al(CH3)2Cl2", "formula": "AlC2H6Cl2", "face": "IrAl(110)", "about": "Part of a network of reactions for the thermal atomic layer deposition of IrAl on itself. The slab was cut from the crystal at rev-vdW-DF2's lattice (a = 3.006 Å), and is 6.5 Å thick, with its lowest 50% of atoms held and Al and Ir outermost. In rev-vdW-DF2 it had the lowest surface energy, by only 1 to 3%, of 8 endings of 5 low-index faces that aren't polar, each in its smallest cell, at chemical potentials midway between those of the film's equilibria with its two neighbouring solids. In rev-vdW-DF2's tests of this slab with Cl, CO and an adatom, a finer k-mesh than the energies' moved an energy of adsorption by up to 0.04 eV (2.2%), a wider cell (where the site was the same) by 0.02 eV (1.0%), and more held layers by 0.08 eV (4.1%), where the percentages are of those energies' mean size.", "method": "Plane-wave PAW DFT. rev-vdW-DF2 made the structures and vibrations, from starts that learned potentials proposed, and r²SCAN+rVV10, optB88-vdW and RPBE are single points on those structures. optB88-vdW is close kin to rev-vdW-DF2, so their agreement shows little, and RPBE has no dispersion, so it binds large fragments too weakly. A star marks what is adsorbed. Each fragment is alone in its cell on a clean face, where a film that grows is crowded and rough. Energies are electronic, with no zero-point energy unless they say so. The slab is Al32Ir32, with its lowest 32 atoms held, in a cell of 1.02 nm² by 25 Å, with a dipole correction. Its k-mesh is 2×2 shifted for structures and 3×3 for energies, which are extrapolated from a Gaussian smearing of 0.2 eV. Each energy had a search for lower electronic states. rev-vdW-DF2's also tested for a magnet, and the other methods have spin only where it found one. Free molecules and solids were relaxed in rev-vdW-DF2 too, in cells and meshes of their own, and each method has one cutoff for them and the slab. Atoms count as bonded within 1.22 times the sum of their covalent radii plus 0.1 Å, and hollows of different stacking aren't told apart. Wavenumbers are with the slab held still, so by the reduced mass the stretch of a bond to one of its atoms is too low, by up to about half where that atom is much the lighter.", "search": "The learned potential PET-MAD relaxed 112 starts, which were made by docking it at random sites. It then tried 96 changes to the lowest. Another learned potential relaxed 144 more starts. DFT relaxed 5 of the proposed structures.", "known_errors": ["Against 9 binding energies of H, O and small molecules on Ru, Rh and Ir, derived from measurements, the mean absolute error was 0.33 eV (29% of the mean size) in rev-vdW-DF2, 0.49 (43%) in r²SCAN+rVV10, 0.33 (29%) in optB88-vdW and 0.29 (25%) in RPBE. In rev-vdW-DF2, all of them were too strong. RPBE's error is mostly that of NH₃ and two alkanes, which it binds too weakly or not at all. In rev-vdW-DF2, 7 differences between them of over 0.2 eV (0.61 on average) were 25% off, and 100% had the right sign. So rev-vdW-DF2 missed our pass mark (0.2 eV and 25%, with differences under 50% off and 85% right in sign). Trends between faces are barely tested. No measured case had a halogen, a precursor or a large ligand, or was on Mo or a compound.", "In all 26 whole reactions that were checked against tabulated enthalpies (of metal halides, carbonyls and RuO₄), all four methods put the way from the gaseous precursor to the film too far uphill, by a mean 1.6 to 1.9 eV a molecule (47% to 57% of the mean size). Their spread doesn't show this error, and how it's shared among the steps is unknown.", "A random 75 early fragments were searched again, about three times as hard and from another seed. In rev-vdW-DF2 that found a state over 0.1 eV lower (3% of a mean formation energy) in 6 of them, by at most 0.8 eV. The larger ones among them had had about 50 to 65 starts on PET-MAD, where later ones have 112."], "first_starts_that_became_something_else_on_PET-MAD": {"Al(CH3)2Cl* + Cl*": 56, "Al(CH3)Cl2* + CH3*": 8, "Al(CH3)2* + 2 Cl*": 5, "Al(CH3)Cl* + CH3* + Cl*": 3, "others": 1}, "formation_energy_eV": {"reaction": "Al(solid) + 2 CH4(g) + 2 HCl(g) → Al(CH3)2Cl2* + 2 H2(g)", "rev-vdW-DF2": -2.24, "r²SCAN+rVV10": -2.58, "optB88-vdW": -2.39, "RPBE": -0.53, "range": "2.05 eV, 106% of their mean size (0.34 eV without RPBE)", "signs": "agree"}, "in_rev-vdW-DF2": {"bonded": "Al to 1 Al and 1 Ir; C to 1 Al and 1 Ir; Cl to 1 Ir (×2)", "bonds_to_the_slab_Å": {"Al1–Ir(s)": [2.54], "Al1–Al(s)": [2.9], "C6–Ir(s)": [2.25], "C6–Al(s)": [2.46], "Cl10–Ir(s)": [2.51], "Cl11–Ir(s)": [2.57]}, "own_bonds_Å": {"Al1–C2": 1.96, "Al1–C6": 2.47, "Al1–Cl10": 2.39, "Al1–Cl11": 2.32}, "bader_charge_e": -0.24, "bader_charges_e": {"Al1": 2.19, "C2": -0.69, "C6": -0.41, "Cl10": -0.67, "Cl11": -0.68}, "work_function_eV": {"clean": 5.22, "with_it": 4.93}, "d_band_centre_of_the_bonded_atoms_when_clean_eV": -1.69, "largest_move_of_a_slab_atom_Å": 0.28, "wavenumbers_cm-1": "52 69 82 115 131 135 145 171 175 200 254 259 270 301 329 386 634 663 689 758 806 1189 1276 1382 1402 1407 1465 2722 2880 2930 3003 3016 3018", "poses_and_their_eV_above_it_on_the_structures_mesh": [["Al to 1 Al and 1 Ir; C to 1 Al and 1 Ir; Cl to 1 Ir (×2)", 0.0], ["Al to 2 Al and 1 Ir; C to 1 Al and 1 Ir; H to 1 Al; Cl to 1 Al and 1 Ir; Cl to 1 Al", 0.02], ["Cl to 1 Ir (×2)", 0.04]], "structure_Å": "Al1 0.00 0.00 2.27; C2 -0.45 -0.52 4.10; H3 -1.12 0.20 4.60; H4 -0.93 -1.51 4.13; H5 0.47 -0.59 4.70; C6 -2.39 0.49 1.87; H7 -1.99 1.31 2.50; H8 -2.48 -0.42 2.48; H9 -3.44 0.86 1.78; Cl10 1.86 -1.49 2.13; Cl11 0.82 2.17 2.38; Al(s) 1.46 0.21 -0.23; Ir(s) -1.17 0.12 0.02; Al(s) -3.82 0.17 -0.11; Ir(s) 2.35 -2.27 -0.20; Ir(s) 0.49 2.67 -0.12"}, "doubts": ["Some of these results are doubtful; see the notes after them."], "notes_on_the_results": {"doubts": ["In DFT 1 of its 5 starts didn't stay whole, and the lowest of those became Al(CH3)Cl2* + CH3*, so this minimum may be a high and short-lived one, whose energy is no guide to how strongly the face binds it."]}, "run_times": ["a search for a fragment's poses with the learned potential PET-MAD (75 atoms): 463 s on 16 vCPUs (AMD EPYC).", "relaxations with a learned potential, and not DFT (75 atoms): 22 s on one shared H100.", "rev-vdW-DF2 relaxation of a slab, 6 runs (64 to 75 atoms): 18 to 239 s each on 16 vCPUs (AMD EPYC, Intel Xeon).", "rev-vdW-DF2 single point on a slab, with a search for lower electronic states, 4 runs (64 to 75 atoms): 13 to 432 s each on 16 vCPUs (AMD EPYC, Intel Xeon).", "r²SCAN+rVV10 single point on a slab, with a search for lower electronic states, 2 runs (64 to 75 atoms): 79 to 101 s each on 16 vCPUs (AMD EPYC).", "optB88-vdW single point on a slab, with a search for lower electronic states, 2 runs (64 to 75 atoms): 30 to 37 s each on 16 vCPUs (AMD EPYC).", "RPBE single point on a slab, with a search for lower electronic states, 2 runs (64 to 75 atoms): 19 to 27 s each on 16 vCPUs (AMD EPYC).", "rev-vdW-DF2 force constants of an adsorbate by finite differences in the DFT code, 2 runs (75 atoms): 383 to 1,061 s each on 16 vCPUs (AMD EPYC, Intel Xeon)."]}